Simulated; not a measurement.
{"formula": "BaGaSnH", "space_group": "P3m1", "property": "point defect", "of": {"defect": "H vacancy"}, "method": {"name": "HSE06 supercell at one k-point, with the atoms held where r²SCAN left them after a search in PBEsol, and corrected for its size", "program": "VASP 6.6.1, with our DFT code for the band gap and the permittivities, our DFT code for the step to the valence-band top, and pydefect 0.10.1 for the correction", "known_error": "Seven anion vacancies' levels were 0.5 eV from measured ones on average. Any check of this hybrid's levels against measurement, here or in the notes, used r²SCAN's step from the supercell's highest filled level to the valence-band top. None was repeated with the hybrid's own step, which is used here. That step is calculated in our DFT code, and is taken to be the same in VASP."}, "notes": ["The remaining notes are on the crystal's structure and ground state.", "With spin–orbit coupling a gap in r²SCAN is usually too narrow, so it needn't be nearer the real one than the gap without."], "caution": "Some of these results are doubtful; see the notes after them.", "values": {"host_band_gap_eV": 0.82, "stable_charges": [1, 0, -1], "transition_levels": [{"charges": "+1/0", "above_valence_band_eV": 0.36, "below_conduction_band_eV": 0.46}, {"charges": "0/-1", "above_valence_band_eV": 0.54, "below_conduction_band_eV": 0.28}]}, "structure": {"cell": {"a": 4.561, "c": 5.387}, "sites": [["Ba", "1a", 0, 0, 0], ["Ga", "1b", "1/3", "2/3", 0.4172], ["Sn", "1c", "2/3", "1/3", 0.5419], ["H", "1b", "1/3", "2/3", 0.0985]], "relaxed_in": "r²SCAN", "starting_structure": "a calculated one from the Materials Project"}, "ground_state": {"method": "r²SCAN", "program": "our DFT code", "energy_above_hull_meV_per_atom": 0, "magnetic_order": "none"}, "notes_on_the_results": {"notes": ["Charges from +1 to −1 were calculated, in a supercell of 48 atoms whose images lie 10.6 Å apart. There, at one mean-value k-point, away from Γ, VASP relaxed five defect structures with PBEsol, and then, with r²SCAN, the best at each charge that the defect held. A relaxation stops, often at its first step in the second functional, once it is predicted to gain under 4 meV more in the first or 8 meV in the second, and that gain is counted. One that runs out of steps may have up to 50 meV left. The size correction (after Kumagai and Oba) uses a static permittivity of 16 to 22 by axis. Across a direct gap of only 0.55 eV that permittivity may be too large, and so the correction too small.", "VASP then ran HSE06 on three of the defect's structures and on the perfect cell, with the atoms held. Those are the states that were stable in r²SCAN or might become so, and the hybrid hasn't tested any other charge. The valence-band top is the perfect cell's highest level, moved by HSE06's own step from its k-point to the true top, and the gap of 0.8 eV is HSE06's by our DFT code. These values leave out spin–orbit coupling, which narrows the ground state's gap by 0.13 eV. The step from the perfect cell's highest filled level to the valence-band top is 0.60 eV, by two HSE06 runs in our DFT code on r²SCAN's structures: the perfect supercell at its one k-point, and the crystal's own cell on a k-mesh. Having only one k-point shifts that level, usually downwards through the exact exchange, and counting the step from it cancels that error.", "As the Fermi level rises through the gap, the defect's charge goes from +1 to 0, then −1. (+1/0) lies 0.36 eV above the valence-band top and 0.46 eV below the conduction-band bottom. (0/−1) lies 0.54 eV above the valence-band top and 0.28 eV below the conduction-band bottom.", "Counting from the valence-band top, the study from r²SCAN's energies, in the same gap, has (+1/0) at 0.36 eV; (0/−1) at 0.58 eV.", "At a charge of +1, its nearest Ga (at first 1.72 Å away) moves about 0.2 Å outwards. At a charge of 0, with one unpaired electron, its nearest Ga (at first 1.72 Å away) moves about 0.1 Å inwards. At a charge of −1, its nearest Ga (at first 1.72 Å away) moves about 0.4 Å inwards.", "The charge 0 is stable by only 0.09 eV, which is within this method's error, so it may not be stable at all.", "The remaining notes are on the crystal's structure and ground state.", "At its size, the gap in r²SCAN is typically 20 to 40% too narrow, by our tests, and can be under half the real one."]}, "run_times": {"this_property": ["Our DFT code, r²SCAN single point (4 atoms, 5×5×5 k-mesh): 6 s on 4 vCPUs (Intel Xeon).", "Our DFT code, HSE06 single point (4 atoms, 144 k-points): 18 s on 16 vCPUs (Intel Xeon).", "Our DFT code, r²SCAN single point with band energies (4 atoms, 243 k-points, bands at 4 k-points): 8 s on 4 vCPUs (Intel Xeon).", "Our DFT code, r²SCAN DFPT Γ-point phonons, permittivity and Born charges with their ground state (4 atoms, 448 k-points, 1,183-point k-mesh for the density and further k-points of its own for the field's response): 34 s on 16 vCPUs (AMD EPYC).", "pydefect, finite-size charge corrections, 6 runs: 2 to 4 s each on 4 vCPUs, summing to 14 s.", "Our DFT code, HSE06 single point of the perfect supercell for the step to the valence-band top (48 atoms, 1 k-point): 30 s on 16 vCPUs (Intel Xeon).", "Our DFT code, HSE06 single point with band edges for the step to the valence-band top (4 atoms, 245 k-points): 20 s on 16 vCPUs (Intel Xeon).", "Its runs, timed or not, include those on the perfect crystal, and the semilocal search for the defect's structures."]}}